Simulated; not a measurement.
{"formula": "K2Cu3P4O12F4", "space_group": "P2_1/c", "property": "magnetic ground state among collinear orders", "method": {"name": "r²SCAN+U (U = 3 eV on Cu)", "program": "dft", "known_error": "It can choose the wrong order, or give one to a crystal that really has none, and on three antiferromagnets of divalent Cu in our tests, r²SCAN with a U made the strongest coupling 1.3 to 1.9 times the measured one. Its competing phases and elements may have used any of our builds. Put on one zero, their energies agreed within 0.13 meV per atom in nine of ten, but about one magnetic run in fifty ended in another state."}, "notes": ["The moments are spins alone, and a site's is that within a sphere whose radius is about 0.4 of its atom's shortest bond.", "A label such as Cu1 counts that element's sites, in the structure's order.", "In our tests on ten oxides and oxychlorides of divalent Cu, the gap in r²SCAN with a U missed measured ones by 0.4 eV on average, and was from 1.0 too narrow to 0.4 too wide."], "caution": "Some of these results are doubtful; see the notes after them.", "values": {"magnetic_order": "ferrimagnetic", "kind_of_order_is_decided_in_this_method": false, "net_moment_μB_per_formula_unit": 1.0, "magnetisation_T": 0.036, "site_moments_μB": {"Cu1": -0.74, "Cu2": 0.76, "O1": -0.05, "O2": -0.04, "O3": 0.04, "O5": 0.03, "O6": 0.05}, "list_of_orders": [{"order": "spins opposed in none of the Cu1–Cu2 pairs at 3.61 Å, all at 3.69 Å, half of the Cu2–Cu2 pairs at 4.76 Å and half of the Cu1–Cu2 pairs at 6.94 Å", "energy_meV_per_magnetic_atom": -2.6}, {"order": "the ground state's order (spins opposed in all of the Cu1–Cu2 pairs at 3.61 Å, all at 3.69 Å, none of the Cu2–Cu2 pairs at 4.76 Å and all of the Cu1–Cu2 pairs at 6.94 Å)", "energy_meV_per_magnetic_atom": -2.4}, {"order": "spins opposed in all of the Cu1–Cu2 pairs at 3.61 Å, all at 3.69 Å, none of the Cu2–Cu2 pairs at 4.76 Å and none of the Cu1–Cu2 pairs at 6.94 Å", "energy_meV_per_magnetic_atom": -2.4}, {"order": "parallel spins", "energy_meV_per_magnetic_atom": 0}]}, "structure": {"cell": {"a": 11.337, "b": 5.119, "c": 13.83, "beta": 127.21}, "sites": [["K", "4e", 0.3096, 0.0241, 0.9712], ["Cu", "2a", 0, 0, 0], ["Cu", "4e", 0.2831, 0.5117, 0.1742], ["P", "4e", 0.0253, 0.5043, 0.8893], ["P", "4e", 0.4318, 0.0137, 0.3147], ["O", "4e", 0.0712, 0.7155, 0.4313], ["O", "4e", 0.1023, 0.1871, 0.497], ["O", "4e", 0.1374, 0.5493, 0.2042], ["O", "4e", 0.3192, 0.5961, 0.6889], ["O", "4e", 0.4085, 0.2026, 0.829], ["O", "4e", 0.4073, 0.0564, 0.6261], ["F", "4e", 0.0976, 0.0569, 0.3248], ["F", "4e", 0.4046, 0.641, 0.8994]], "relaxed_in": "r²SCAN+U (U = 3 eV on Cu)", "starting_structure": "a measured one from the Crystallography Open Database"}, "ground_state": {"method": "r²SCAN+U", "program": "dft", "energy_above_hull_meV_per_atom": 0}, "notes_on_the_results": {"notes": ["By their coarse meshes of k-points, the list's energies can be several meV off.", "The magnetic order is undecided, since the lowest states are too close to rank with confidence. One of them has opposed spins and no net moment, and the values are for another. Spins are opposed in all of the Cu1–Cu2 pairs at 3.61 Å and in all at 3.69 Å.", "No state is clearly lower than this one, of those found from 21 collinear starts. The list's distances and energies, per Cu, are from rougher runs with fewer k-points, on the structure relaxed from parallel spins. With the full k-points, and relaxed only where that promised a gain, this state lies 2.4 meV per Cu below parallel spins. Relaxing this order promised next to no gain, so its structure is the one to which the parallel start relaxed. The gap depends on the order: in r²SCAN+U and on the same k-points, another state, with opposed spins and no net moment, has a gap that is 0.19 eV wider. The list leaves out further states, from −2.2 up.", "The electrons with a U may settle in several states, and this is the lowest that a search found in this cell."]}}